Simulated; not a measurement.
{"title": "an adsorbed PtCl₂ taking Cl from the terrace, and leaving as PtCl₃, on Pt(111) with 4 Cl on the cell's terrace", "sort": "a metal adatom's uptake of a ligand, and its desorption", "process": "chemical etching, by neutral molecules or atoms in a vacuum, with no ions, light or solvent", "equation": "*PtCl₂ + *Cl → PtCl₃(g)", "notation": "A star marks an atom or group that is bound to the metal, and (g) one molecule in the gas. The adatom is written with every ligand that touches it, whether or not that also touches the terrace.", "surface": "Pt(111), with one Pt adatom as *PtCl₂, and 4 further Cl on the terrace in each cell (3.7 per nm²). A learned potential relaxed 240 arrangements, and DFT 3 of the lowest that have just those ligands on the adatom, a further Cl near it and a whole terrace. The lowest that kept those ligands and the terrace in DFT is used, and another form may be lower.", "series": [{"series": "A metal's adatom takes a ligand from the terrace and desorbs (the element that it takes: Cl; the atoms of that element that it already has: 2; its other ligands, which are O atoms: 0; the atoms of that element on the cell's terrace: 4)", "what_changes": "the metal and its face", "here": "Pt on Pt(111)"}, {"series": "A metal's adatom takes a ligand from the terrace and desorbs (the metal and its face: Pt on Pt(111); the atoms of that element that it already has: 2; its other ligands, which are O atoms: 0; the atoms of that element on the cell's terrace: 4)", "what_changes": "the element that it takes", "here": "Cl"}, {"series": "A metal's adatom takes a ligand from the terrace and desorbs (the metal and its face: Pt on Pt(111); the element that it takes: Cl; its other ligands, which are O atoms: 0; the atoms of that element on the cell's terrace: 4)", "what_changes": "the atoms of that element that it already has", "here": 2}, {"series": "A metal's adatom takes a ligand from the terrace and desorbs (the metal and its face: Pt on Pt(111); the element that it takes: Cl; the atoms of that element that it already has: 2; its other ligands, which are O atoms: 0)", "what_changes": "the atoms of that element on the cell's terrace", "here": 4}], "method": {"slab": "The slab was cut from the bulk crystal, with 4 atomic layers. The lowest 2 are held at the bulk's places. For this record DFT relaxed all but the 32 held atoms of the slab's 71 (Pt₆₅Cl₆), in a periodic cell of 11.10 by 11.10 Å at 120° (1.07 nm²) that is 25 Å high.", "dft": "Plane-wave PAW DFT in our DFT code, with a cutoff of 570 eV (around which the plane waves fade out), a 3×3 mesh of k-points centred on Γ, Gaussian smearing of 0.2 eV and a dipole correction. Each gas is one molecule in a box, at the same cutoff. Structures were converged on r²SCAN+rVV10's own forces, to 0.03 eV/Å unless a doubt says otherwise, by our optimiser, in which a learned potential only chooses the next point. Each energy is then a single point with a search for lower electronic states, magnetic ones included. The values in rev-vdW-DF2 and RPBE are such single points on r²SCAN+rVV10's structures, and not those methods' own minima or saddles. RPBE has no dispersion term, so can put a state that dispersion binds, as it does a large adsorbed molecule, far too high. VASP 6.6.1 repeated some of r²SCAN+rVV10's single points, with its own PAW datasets and a cutoff of 600 eV.", "search": "Paths were searched with the potential PET-MAD (PET-MAD-S 1.6, learned from r²SCAN without spin), with D3(BJ) added. From 4 choices of reacting atoms it relaxed 380 poses with the bonds half made, tried to climb from 24 of them to saddles, and drove the bonds from 40 other starts, and found 44 paths, repeats included. The choices were of these sorts: with Cl pulled along the terrace; with Cl pulled off the terrace. 5 of the lowest paths were then tried in DFT. Each saddle has a negative curvature in DFT, and was followed down on both sides. A lower path, or another reaction altogether, may exist. Beside those counts, a second search from 55 new starts, with another learned potential, offered DFT three further paths. DFT's choice at that stage came from it. A further search with the first potential set a terrace's Cl down all around the group, and pulled it in from 8 places where it came to rest. That gave no path, or none that looked clearly better, for DFT to follow. Lastly, a learned potential tried 244 hops, turns and uptakes, in search of a lower route, with any minima that the terrace's symmetry or an exchange of like atoms relates taken as one. DFT sized 1 route, by a few steps of relaxation at new minima, and across the proposed modes of new saddles. The record gives the best that DFT then followed, with each saddle converged and followed down on both sides. Not every saddle's vibrations were calculated, and at those without, only a few directions were tested for a second negative curvature.", "zero_point_terms": "They are harmonic, from the vibrations of 7 atoms at and around the reacting bonds, with all the others held.", "warnings": "The optimiser's points go through the program's interface for dynamics, which can warn of a trajectory's energy whenever the search jumps to an unrelated structure. A real change of electronic state at a given structure shows against its single point, and is then listed as a doubt."}, "known_errors": ["This sort of step hasn't been checked against measurements. In a related check of 14 measured bonds of H, O, Cl and I atoms to metals, r²SCAN+rVV10 overbound by a mean 12% (28% in the four with a halogen), where RPBE erred by 5%.", "In 25 such steps whose site and path were searched again, from other seeds and harder, the barrier moved by a mean 0.09 eV (16%). It fell by 0.1 to 0.2 eV in four, and rose by 0.1 to 0.5 eV in six. ", "Energies are electronic ones, extrapolated to no smearing, with no zero-point, thermal or entropy terms and no spin–orbit coupling. They hold for this slab and coverage, and the slab's size wasn't varied for this case.", "The adatom stands for one that a step edge, an ion or earlier etching has supplied, and the cost of making it isn't included. Real metals often etch through a thicker reacted layer, or as dimers and trimers, which weren't calculated."], "doubts": ["The leaving molecule has an open shell, for which semilocal DFT without spin–orbit coupling is less sure. That bears only on the energies to the gas.", "Some of these results are doubtful; see the notes after them."], "reacting_bonds": {"mechanism_searched": "The adatom binds one more Cl, which may also stay bound to the terrace. The path ends at the adsorbed PtCl₃, if that has a minimum, and the desorption is then given only as an energy.", "bonds_to_form": ["Pt65–Cl69"], "bonds_free_to_break_or_stay": ["Pt53–Cl69"]}, "outcome": "4 saddles were found on the path. The step's largest rise is from intermediate 1 to the products apart. At the path's end the new ligand is on 1 terrace atom.", "values": [{"quantity": "barrier", "definition": "The energy of saddle 4 less that of intermediate 1. It's the path's largest rise from a minimum to a later saddle.", "eV": {"r²SCAN+rVV10": 0.44, "rev-vdW-DF2": 0.37, "RPBE": 0.39}, "agreement": "The slab's 2 methods with dispersion span 0.07 eV, or 16% of r²SCAN+rVV10's value.", "zero_point_term_to_add_eV": {"r²SCAN+rVV10": -0.02}}, {"quantity": "reverse barrier", "definition": "The energy of saddle 4 less that of the path's end. It's the largest such rise on the way back from the path's end, from a minimum that has the new bond, and before any clearly lower one that lacks it.", "eV": {"r²SCAN+rVV10": 0.21, "rev-vdW-DF2": 0.19, "RPBE": 0.13}, "agreement": "The slab's 2 methods with dispersion span 0.02 eV, or 10% of r²SCAN+rVV10's value.", "zero_point_term_to_add_eV": {"r²SCAN+rVV10": -0.01}}, {"quantity": "largest rise", "definition": "Each method's own largest rise from one state to a later one, between the reactants and the products, among the states that it calculated. In r²SCAN+rVV10 it's from intermediate 1 to the products apart.", "eV": {"r²SCAN+rVV10": 4.17, "rev-vdW-DF2": 3.62, "RPBE": 1.78}, "agreement": "The slab's 2 methods with dispersion span 0.55 eV, or 13% of r²SCAN+rVV10's value.", "zero_point_term_to_add_eV": {"r²SCAN+rVV10": -0.04}}, {"quantity": "reaction energy", "definition": "The energy of the products apart less that of the surface before the step. It's negative where the step releases energy. The surface after is the lowest of 3 relaxed forms.", "eV": {"r²SCAN+rVV10": 4.13, "rev-vdW-DF2": 3.58, "RPBE": 1.7}, "agreement": "The slab's 2 methods with dispersion agree on the sign, and span 0.55 eV, or 13% of r²SCAN+rVV10's value. RPBE, without dispersion, has the same sign as r²SCAN+rVV10.", "zero_point_term_to_add_eV": {"r²SCAN+rVV10": -0.03}}, {"quantity": "reaction energy before anything leaves", "definition": "The energy of the path's end less that of the surface before the step. The path's end may not be the adsorbed product's lowest form.", "eV": {"r²SCAN+rVV10": 0.19, "rev-vdW-DF2": 0.14, "RPBE": 0.18}, "agreement": "The slab's 2 methods with dispersion agree on the sign, and span 0.05 eV, or 26% of r²SCAN+rVV10's value. RPBE, without dispersion, has the same sign as r²SCAN+rVV10.", "zero_point_term_to_add_eV": {"r²SCAN+rVV10": -0.01}}, {"quantity": "desorption energy of what leaves", "definition": "The energy of the products apart less that of the path's end. It includes the surface's relaxation afterwards, and no barrier to it was searched for. The path's end may not be the adsorbed product's lowest form.", "eV": {"r²SCAN+rVV10": 3.94, "rev-vdW-DF2": 3.44, "RPBE": 1.52}, "agreement": "The slab's 2 methods with dispersion agree on the sign, and span 0.50 eV, or 13% of r²SCAN+rVV10's value. RPBE, without dispersion, has the same sign as r²SCAN+rVV10.", "zero_point_term_to_add_eV": {"r²SCAN+rVV10": -0.02}}, {"quantity": "reaction energy to the lowest adsorbed product found", "definition": "The energy of the lowest adsorbed product of a separate search, to which no path is given, less that of the surface before the step. In it the adatom is on 2 terrace atoms, and has Cl at 2.27 Å (clear of the terrace), Cl at 2.29 Å (on 1 terrace atom) and Cl at 2.30 Å (on 1 terrace atom).", "eV": {"r²SCAN+rVV10": -0.15, "rev-vdW-DF2": -0.21, "RPBE": -0.53}, "agreement": "The slab's 2 methods with dispersion agree on the sign, and span 0.06 eV, or 40% of r²SCAN+rVV10's value. RPBE, without dispersion, has the same sign as r²SCAN+rVV10."}, {"quantity": "desorption energy from the lowest adsorbed product found", "definition": "The energy of the products apart less that of this adsorbed product. No barrier to it was searched for.", "eV": {"r²SCAN+rVV10": 4.28, "rev-vdW-DF2": 3.79, "RPBE": 2.23, "r²SCAN+rVV10 in VASP": 4.28}, "agreement": "The slab's 2 methods with dispersion agree on the sign, and span 0.49 eV, or 11% of r²SCAN+rVV10's value. RPBE, without dispersion, has the same sign as r²SCAN+rVV10."}], "rate_constants": {"about": "log₁₀ of rates in s⁻¹ over one saddle at one site, by harmonic transition-state theory. Each takes its method's energies, and r²SCAN+rVV10's quantum vibrations of the atoms that the zero-point terms cover, with those under 50 cm⁻¹ raised to that. The spread is that of the methods with dispersion. It isn't the whole error, since tunnelling, other paths, anharmonic motion and the other atoms' entropy are left out. None is given where a barrier is too low for the theory, or from a molecule that the method binds by under 3kT. They haven't been checked against measurements, and aren't rates of growth or etching.", "tables": [{"of": "From intermediate 1 over saddle 4. The products lie above this saddle, so the whole step can be far slower.", "rates": [{"celsius": 25, "log10_per_second": {"r²SCAN+rVV10": 5.8, "rev-vdW-DF2": 7.0, "RPBE": 6.6}, "spread_in_decades": 1.2}, {"celsius": 250, "log10_per_second": {"r²SCAN+rVV10": 9.0, "rev-vdW-DF2": 9.7, "RPBE": 9.4}, "spread_in_decades": 0.7}, {"celsius": 600, "log10_per_second": {"r²SCAN+rVV10": 10.6, "rev-vdW-DF2": 11.1, "RPBE": 10.9}, "spread_in_decades": 0.5}]}, {"of": "Backwards from the path's end over saddle 4.", "rates": [{"celsius": 25, "log10_per_second": {"r²SCAN+rVV10": 9.4, "rev-vdW-DF2": 9.9, "RPBE": 10.9}, "spread_in_decades": 0.5}, {"celsius": 250, "log10_per_second": {"r²SCAN+rVV10": 11.0, "rev-vdW-DF2": 11.2, "RPBE": 11.8}, "spread_in_decades": 0.2}, {"celsius": 600, "log10_per_second": {"r²SCAN+rVV10": 11.8, "rev-vdW-DF2": 12.0, "RPBE": 12.3}, "spread_in_decades": 0.2}]}]}, "notes": ["In the surface after the step the other adsorbed Cl atoms are in the lowest arrangement that was relaxed for this record, so the energies to the gas include their rearranging."], "states": {"about": "All of these are r²SCAN+rVV10's, unless a key names another method. An atom's number is its place in the cell, and a bonded neighbour is any atom within about 1.3 times the sum of the covalent radii, which at a saddle can be a mere contact. Energies count from the surface before the step, with any arriving gas far away. An imaginary wavenumber is from DFT's curvature along a direction that the optimiser's model gave, so its size is a lower limit. Atoms' moments are Hirshfeld's. Where a molecule has no bound empty level, its LUMO is a state of its box. A d band's centre is taken from 10 eV below the Fermi level to 5 eV above. The dipole is the whole cell's, and is positive where its positive end is on top.", "in_order": [{"state": "the surface before the step", "is": "a minimum", "energy_eV": 0.0, "lengths_Å": {"Pt65–Cl69": 4.98, "Pt53–Cl69": 2.46}, "bonded_neighbours_Å": {"Pt53": "Cl69 2.46, 9 Pt at 2.69 to 2.84", "Pt65": "Cl67 2.26, Cl66 2.27, Pt56 2.65, Pt51 2.66", "Cl69": "Pt54 2.40, Pt53 2.46"}, "bader_charges_e": {"Pt53": 0.13, "Pt65": 0.32, "Cl69": -0.32}, "work_function_eV": 5.69, "d_band_centres_from_the_fermi_level_eV": {"Pt53": -2.77, "Pt65": -2.13}, "dipole_e_Å": 0.08}, {"state": "the path's start", "is": "a minimum", "energy_eV": 0.0, "lengths_Å": {"Pt65–Cl69": 4.98, "Pt53–Cl69": 2.46}}, {"state": "saddle 1", "is": "a saddle", "energy_eV": 0.16, "lengths_Å": {"Pt65–Cl69": 4.98, "Pt53–Cl69": 2.43}, "angles_deg": {"Pt53–Cl69–Pt65": 58}, "imaginary_wavenumber_per_cm": 59, "bonded_neighbours_Å": {"Pt53": "Cl69 2.43, 9 Pt at 2.70 to 2.84", "Pt65": "Cl67 2.26, Cl66 2.27, Pt56 2.65, Pt51 2.66", "Cl69": "Pt54 2.40, Pt53 2.43"}, "bader_charges_e": {"Pt53": 0.13, "Pt65": 0.33, "Cl69": -0.31}, "work_function_eV": 5.83, "dipole_e_Å": 0.0, "other_bonds_since_the_reactants": "Pt50–Cl68 and Pt62–Cl68 parted"}, {"state": "intermediate 1", "is": "a minimum", "energy_eV": -0.04, "lengths_Å": {"Pt65–Cl69": 4.98, "Pt53–Cl69": 2.43}, "bonded_neighbours_Å": {"Pt53": "Cl69 2.43, 9 Pt at 2.71 to 2.85", "Pt65": "Cl67 2.26, Cl66 2.27, Pt56 2.65, Pt51 2.66", "Cl69": "Pt54 2.42, Pt53 2.43"}, "bader_charges_e": {"Pt53": 0.13, "Pt65": 0.33, "Cl69": -0.32}, "work_function_eV": 5.73, "dipole_e_Å": 0.06, "other_bonds_since_the_reactants": "Pt64–Cl68 formed, and Pt50–Cl68 and Pt62–Cl68 parted"}, {"state": "saddle 2", "is": "a saddle", "energy_eV": 0.07, "lengths_Å": {"Pt65–Cl69": 5.03, "Pt53–Cl69": 2.43}, "angles_deg": {"Pt53–Cl69–Pt65": 58}, "imaginary_wavenumber_per_cm": 65, "bonded_neighbours_Å": {"Pt53": "Cl69 2.43, 9 Pt at 2.71 to 2.86", "Pt65": "Cl67 2.26, Cl66 2.27, Pt56 2.65, Pt51 2.66", "Cl69": "Pt53 2.43, Pt54 2.43"}, "bader_charges_e": {"Pt53": 0.12, "Pt65": 0.32, "Cl69": -0.33}, "work_function_eV": 5.63, "dipole_e_Å": 0.12, "other_bonds_since_the_reactants": "Pt49–Cl68 and Pt64–Cl68 formed, and Pt50–Cl68 and Pt62–Cl68 parted"}, {"state": "intermediate 2", "is": "a minimum", "energy_eV": 0.01, "lengths_Å": {"Pt65–Cl69": 5.05, "Pt53–Cl69": 2.44}, "other_bonds_since_the_reactants": "Pt49–Cl68, Pt62–Cl70 and Pt64–Cl68 formed, and Pt50–Cl68 and Pt62–Cl68 parted"}, {"state": "saddle 3", "is": "a saddle", "energy_eV": 0.08, "lengths_Å": {"Pt65–Cl69": 4.55, "Pt53–Cl69": 2.31}, "angles_deg": {"Pt53–Cl69–Pt65": 69}, "imaginary_wavenumber_per_cm": 38, "bonded_neighbours_Å": {"Pt53": "Cl69 2.31, 9 Pt at 2.73 to 2.90", "Pt65": "Cl67 2.26, Cl66 2.27, Pt51 2.64, Pt56 2.66", "Cl69": "Pt53 2.31"}, "bader_charges_e": {"Pt53": 0.17, "Pt65": 0.32, "Cl69": -0.37}, "work_function_eV": 5.64, "dipole_e_Å": 0.11, "other_bonds_since_the_reactants": "Pt49–Cl68, Pt62–Cl70 and Pt64–Cl68 formed, and Pt50–Cl68, Pt54–Cl69 and Pt62–Cl68 parted"}, {"state": "intermediate 3", "is": "a minimum", "energy_eV": 0.07, "lengths_Å": {"Pt65–Cl69": 4.26, "Pt53–Cl69": 2.29}, "other_bonds_since_the_reactants": "Pt49–Cl68, Pt62–Cl70 and Pt64–Cl68 formed, and Pt50–Cl68, Pt54–Cl69 and Pt62–Cl68 parted"}, {"state": "saddle 4", "is": "a saddle", "energy_eV": 0.4, "lengths_Å": {"Pt65–Cl69": 3.27, "Pt53–Cl69": 2.29}, "angles_deg": {"Pt53–Cl69–Pt65": 88}, "imaginary_wavenumber_per_cm": 40, "bonded_neighbours_Å": {"Pt53": "Cl69 2.29, 9 Pt at 2.73 to 2.89", "Pt65": "Cl67 2.27, Cl66 2.30, Pt51 2.56, Pt56 2.64, Pt52 2.77", "Cl69": "Pt53 2.29"}, "bader_charges_e": {"Pt53": 0.18, "Pt65": 0.36, "Cl69": -0.37}, "work_function_eV": 5.88, "dipole_e_Å": -0.03, "other_bonds_since_the_reactants": "Pt49–Cl68, Pt62–Cl70 and Pt64–Cl68 formed, and Pt50–Cl68, Pt52–Cl67, Pt54–Cl69, Pt62–Cl68 and Pt63–Cl71 parted"}, {"state": "the path's end", "is": "a minimum", "energy_eV": 0.19, "lengths_Å": {"Pt65–Cl69": 2.51, "Pt53–Cl69": 2.4}, "bonded_neighbours_Å": {"Pt53": "Cl69 2.40, 9 Pt at 2.73 to 2.91", "Pt65": "Cl67 2.44, Cl66 2.49, Cl69 2.51, Pt56 2.55, Pt51 2.56, Pt52 2.57", "Cl69": "Pt53 2.40, Pt65 2.51"}, "bader_charges_e": {"Pt53": 0.15, "Pt65": 0.39, "Cl69": -0.34}, "work_function_eV": 5.89, "dipole_e_Å": -0.04, "other_bonds_since_the_reactants": "Pt49–Cl68, Pt52–Pt65, Pt62–Cl70, Pt63–Cl67 and Pt64–Cl68 formed, and Pt50–Cl68, Pt52–Cl67, Pt54–Cl69, Pt62–Cl68 and Pt63–Cl71 parted"}, {"state": "the surface after the step", "is": "a minimum", "bonded_neighbours_Å": {"Pt53": "9 Pt at 2.71 to 2.87"}, "bader_charges_e": {"Pt53": -0.04}, "work_function_eV": 5.57, "dipole_e_Å": 0.15}, {"state": "the leaving gas", "is": "a molecule of PtCl₃", "lengths_Å": {"Pt65–Cl69": 2.16}, "bonded_neighbours_Å": {"Pt65": "Cl69 2.16, Cl66 2.20, Cl67 2.20", "Cl69": "Pt65 2.16"}, "bader_charges_e": {"Pt65": 0.79, "Cl69": -0.19}, "moments_muB": {"molecule": 1.0, "Pt65": 0.45, "Cl69": 0.19, "Cl66": 0.18, "Cl67": 0.18}, "homo_lumo_gap_eV": {"r²SCAN+rVV10": 0.69}}]}, "structures": {"about": "Positions in Å of the reacting groups and the atoms that hold them, with the vacuum along +z. The minima and saddles are r²SCAN+rVV10's. The slab is periodic in its plane, so two bonded atoms may be printed a cell apart.", "the path's start": "Pt51 2.80 1.57 12.80; Pt52 1.30 4.03 12.86; Pt53 2.71 6.31 12.82; Pt54 1.36 8.77 12.81; Pt55 5.57 1.60 12.87; Pt56 4.18 3.98 12.82; Pt63 0.05 1.64 12.76; Pt65 3.41 2.82 15.08; Cl66 5.39 1.73 15.24; Cl67 1.43 3.90 15.24; Cl69 2.00 7.58 14.80", "saddle 1": "Pt51 2.80 1.52 12.84; Pt52 1.30 4.01 12.85; Pt53 2.72 6.32 12.82; Pt54 1.31 8.78 12.80; Pt55 5.54 1.56 12.86; Pt56 4.19 3.97 12.82; Pt63 0.07 1.61 12.75; Pt65 3.41 2.82 15.07; Cl66 5.38 1.72 15.23; Cl67 1.43 3.91 15.23; Cl69 2.03 7.61 14.76", "saddle 2": "Pt51 2.83 1.52 12.85; Pt52 1.36 4.00 12.84; Pt53 2.77 6.31 12.83; Pt54 1.34 8.79 12.81; Pt55 5.55 1.55 12.87; Pt56 4.21 3.95 12.86; Pt63 0.10 1.59 12.77; Pt65 3.44 2.78 15.11; Cl66 5.42 1.68 15.27; Cl67 1.48 3.88 15.22; Cl69 2.16 7.63 14.78", "saddle 3": "Pt51 2.90 1.52 12.85; Pt52 1.44 4.00 12.83; Pt53 2.85 6.33 12.88; Pt54 1.44 8.80 12.76; Pt55 5.62 1.53 12.85; Pt56 4.27 3.94 12.87; Pt63 0.16 1.59 12.77; Pt65 3.51 2.73 15.11; Cl66 5.50 1.64 15.27; Cl67 1.50 3.76 15.22; Cl69 2.54 7.17 15.01", "saddle 4": "Pt51 2.82 1.46 12.74; Pt52 1.44 3.97 12.76; Pt53 2.83 6.34 12.92; Pt54 1.38 8.80 12.76; Pt55 5.53 1.57 12.89; Pt56 4.23 3.98 12.77; Pt63 0.10 1.56 12.77; Pt65 2.97 2.93 14.83; Cl66 5.09 2.13 15.24; Cl67 0.78 2.69 15.40; Cl69 2.76 6.18 15.20", "the path's end": "Pt51 2.82 1.49 12.72; Pt52 1.36 4.01 12.68; Pt53 2.80 6.30 12.96; Pt54 1.35 8.80 12.76; Pt55 5.48 1.58 12.97; Pt56 4.25 4.00 12.72; Pt63 0.13 1.58 12.91; Pt65 2.79 3.18 14.65; Cl66 4.87 1.96 15.28; Cl67 0.74 2.00 15.24; Cl69 2.75 5.61 15.26"}, "notes_on_the_results": {"doubts": ["The program warned of the electronic state or energy of the lowest adsorbed product (unconfirmed nonmagnetic state).", "By saddle 1, Pt62–Cl68 parted too. The equation doesn't show that, and the energies include it.", "At saddle 4 none of the step's own bonds is clearly forming or breaking: each is either well beyond a bond's length or little changed by the unstable mode, in which Cl67 moves most. So it's either a very loose saddle or that of another motion on the way, such as a group's turning. Values that rest on it are this path's, and a better path may lie lower.", "The program warned of the electronic state or energy of the surface before the step (unconfirmed nonmagnetic state).", "The program warned of the electronic state or energy of the surface after the step (unconfirmed nonmagnetic state).", "The program warned of the electronic state or energy of the path's start (unconfirmed nonmagnetic state).", "The program warned of the electronic state or energy of saddle 1 (unconfirmed nonmagnetic state).", "The program warned of the electronic state or energy of intermediate 1 (unconfirmed nonmagnetic state).", "The program warned of the electronic state or energy of saddle 2 (unconfirmed nonmagnetic state).", "The program warned of the electronic state or energy of intermediate 2 (unconfirmed nonmagnetic state).", "The program warned of the electronic state or energy of saddle 3 (unconfirmed nonmagnetic state).", "The program warned of the electronic state or energy of intermediate 3 (unconfirmed nonmagnetic state).", "The program warned of the electronic state or energy of saddle 4 (unconfirmed nonmagnetic state).", "The program warned of the electronic state or energy of the path's end (unconfirmed nonmagnetic state)."]}, "run_times": ["search for an adatom's site with the learned potential PET-MAD and D3(BJ), 2 runs (71 atoms): 436 to 573 s each on 16 vCPUs (AMD EPYC).", "r²SCAN+rVV10 relaxation in our DFT code, with the learned potential PET-MAD choosing the steps, 13 runs (67 to 71 atoms): 123 to 439 s each on 16 vCPUs (AMD EPYC, AMD EPYC 9755, Intel Xeon).", "r²SCAN+rVV10 single point in our DFT code, with a search for lower electronic states, 23 runs (67 to 71 atoms): 1,412 to 4,872 s each on 16 vCPUs (AMD EPYC, AMD EPYC 9755, Intel Xeon, Intel Xeon 6975P-C).", "r²SCAN+rVV10 relaxations of a molecule in our DFT code, from several shapes and spins (4 atoms): 2,006 s on 8 vCPUs (AMD EPYC).", "starts for a second search with the learned potential PET-MAD and D3(BJ), 2 runs (71 atoms): 214 to 389 s each on 8 vCPUs (AMD EPYC, Intel Xeon).", "searches for saddles and their ends with a learned potential, and not DFT, 7 runs (71 atoms): 18 to 73 s each on one shared H100.", "single points on a second search's paths with the learned potential PET-MAD and D3(BJ), 2 runs (71 atoms): 63 to 68 s each on 4 vCPUs (AMD EPYC, Intel Xeon).", "search for the step's paths with the learned potential PET-MAD and D3(BJ), 2 runs (71 atoms): 1,115 to 1,182 s each on 16 vCPUs (AMD EPYC, Intel Xeon).", "r²SCAN+rVV10 search for saddles and their ends in our DFT code, with the learned potential PET-MAD choosing the steps, 2 runs (71 atoms): 1,933 to 8,461 s each on 16 vCPUs (AMD EPYC, AMD EPYC 9755).", "relaxations with the learned potential PET-MAD and D3(BJ) (67 atoms): 280 s on 8 vCPUs (AMD EPYC).", "r²SCAN+rVV10 relaxation of a molecule in our DFT code, with the learned potential PET-MAD choosing the steps, 2 runs (4 atoms): 44 to 53 s each on 8 vCPUs (AMD EPYC).", "r²SCAN+rVV10 single point of a molecule in our DFT code, with a search for lower electronic states, 2 runs (4 atoms): 47 to 50 s each on 8 vCPUs (AMD EPYC).", "rev-vdW-DF2 single point of a molecule in our DFT code, with a search for lower electronic states (4 atoms): 43 s on 8 vCPUs (Intel Xeon).", "RPBE single point of a molecule in our DFT code, with a search for lower electronic states (4 atoms): 23 s on 8 vCPUs (Intel Xeon).", "rev-vdW-DF2 single point in our DFT code, with a search for lower electronic states, 2 runs (71 atoms): 336 to 1,147 s each on 16 vCPUs (AMD EPYC, Intel Xeon).", "RPBE single point in our DFT code, with a search for lower electronic states, 2 runs (71 atoms): 644 to 758 s each on 16 vCPUs (Intel Xeon, Intel Xeon 6975P-C).", "rev-vdW-DF2 single points on 3 structures in our DFT code, with a search for lower electronic states (71 atoms): 3,103 s on 16 vCPUs (AMD EPYC 9755).", "RPBE single points on 3 structures in our DFT code, with a search for lower electronic states (71 atoms): 2,340 s on 16 vCPUs (AMD EPYC 9755).", "r²SCAN+rVV10 force constants by finite differences in our DFT code, 8 runs (67 to 71 atoms): 494 to 3,319 s each on 16 vCPUs (AMD EPYC, AMD EPYC 9755, Intel Xeon 6975P-C).", "r²SCAN+rVV10 force constants by finite differences in our DFT code (4 atoms): 143 s on 8 vCPUs (AMD EPYC).", "search for paths from an adatom's other sides with the learned potential PET-MAD and D3(BJ) (71 atoms): 1,216 s on 16 vCPUs (AMD EPYC).", "relaxations with a learned potential, and not DFT (71 atoms): 1 s on one shared H100.", "r²SCAN+rVV10 rough relaxation of a proposed saddle across its mode in our DFT code, with the learned potential PET-MAD choosing the steps, 3 runs (71 atoms): 161 to 271 s each on 16 vCPUs (AMD EPYC 9755).", "r²SCAN+rVV10 rough relaxation of a proposed minimum in our DFT code, with the learned potential PET-MAD choosing the steps, 3 runs (71 atoms): 167 to 176 s each on 16 vCPUs (AMD EPYC 9755).", "rev-vdW-DF2 single points on 7 structures in our DFT code, with a search for lower electronic states (71 atoms): 5,116 s on 16 vCPUs (AMD EPYC 9755).", "RPBE single points on 7 structures in our DFT code, with a search for lower electronic states (71 atoms): 5,709 s on 16 vCPUs (AMD EPYC 9755)."]}